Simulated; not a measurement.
{"property": "migration barrier of a dopant or an impurity", "host": "BeO", "host_structure": "wurtzite", "guest": "Ar", "defect": "interstitial Ar", "charge": 0, "unpaired_electrons": 0, "choice_of_charge": "Only this charge was tried. It needn't be the stable one at a given Fermi level.", "definition": "The highest point of the lowest path that was found on which the guest can travel without end in at least one direction, counted from the defect's lowest form (a form is a relaxed local minimum), at a fixed charge and spin. As for diffusion in equilibrium, the path needn't pass through that form, though a guest that starts there has to get out of it first. The guest may take a host atom's site while that atom stays beside it (within 3.3 Å for the lowest form, unless the path has a lower one, and about 4.6 Å on the way, or 0.3 Å more in the larger cell). It leaves out the energy to form the defect, and any trapping at others.", "method": "Plane-wave PAW DFT in our DFT code, on the host's r²SCAN lattice, with the supercell fixed and all atoms free. Forms were relaxed from many starts and joined by climbing-image elastic bands, in r²SCAN at 420 eV, in 144 sites with one mean-value k-point. The search then went on from its low forms and hops in 432 sites with the Γ point. In all it took 68 relaxations and 79 bands in r²SCAN. r²SCAN's barrier is from single points on the deciding structures, at 520 eV with one mean-value k-point. HSE06's adds to each of those the change from r²SCAN to HSE06 in the 144-site cell, where both relaxed the forms and the bands. HSE06 had no search of its own. The barrier has no spin polarisation. Single points at 420 eV, with the searches' k-points, then tested the lowest form and the highest saddle against r²SCAN's triplet and, if that lay under 2.5 eV above, against a start with opposite spins. Warnings about magnetism can come from those. There is no zero-point, thermal, spin–orbit or added dispersion term.", "known_errors": "Against measured barriers of interstitials, r²SCAN missed 13 in covalent semiconductors, mostly silicon, by 0.11 eV on average (at worst 0.75 too low); 5 of H, Li and He in TiO₂, SnO₂ and In₂O₃ by 0.42 eV on average (at worst 1.15 too low); and 10 loosely measured ones, most in nitrides, by 0.43 eV on average (at worst 1.15 too low). HSE06 did about as well. None was of a halogen or in HfO₂, ZrO₂ or Al₂O₃, and a measured barrier can include trapping or be along a harder direction. The search can miss a lower form or path. A second one, with other random starts and twice the effort, moved 3 of 97 barriers by over 0.1 eV. VASP, on the same structures, came within 0.02 eV of 18 r²SCAN barriers of closed-shell defects in hosts with a gap, on average, and 0.11 at worst.", "migration_barrier_eV": {"r2SCAN": 1.26, "HSE06": 1.26}, "r2SCAN_barrier_is_for_travel": "in all three dimensions", "directions": {"about": "These are r²SCAN's as relaxed, and those by extent count from form A. Directions and planes are in the conventional cell, and stand for their equivalents, which together may span more dimensions than one path does. All but the lowest had a lighter search, and so are upper bounds.", "r2SCAN_barriers_by_extent_of_travel_eV": {"in all three dimensions": 1.26}}, "path": {"about": "Structures and energies here are r²SCAN's as relaxed, before the final single points, and energies count from form A. A letter stands for all of a form's copies by symmetry, and a hop may be taken either way. Up to five of the lowest forms are listed, with those on the path. Other atoms than those named may lie well off their sites.", "forms": {"A": {"r2SCAN_energy_eV": 0.0, "is": "Ar 0.7 Å from a site of Be, with a displaced Be atom 1.8 Å from it. Nearest to the guest are 1 Be at 1.83 Å and 1 O at 2.04 Å."}, "B": {"r2SCAN_energy_eV": 0.04, "is": "Ar 0.6 Å from a site of Be, with a displaced Be atom 1.8 Å from it. Nearest to the guest are 1 Be at 1.82 Å and 2 O at 2.10 to 2.25 Å."}, "C": {"r2SCAN_energy_eV": 0.42, "is": "Ar 0.7 Å from a site of O, with a displaced O atom 2.1 Å from it. Nearest to the guest are 2 Be at 1.97 to 2.11 Å, 1 O at 2.11 Å and 1 O at 2.32 Å."}, "D": {"r2SCAN_energy_eV": 0.97, "is": "Ar 0.9 Å from a site of O, with a displaced O atom 2.2 Å from it. Nearest to the guest are 2 Be at 1.94 to 2.03 Å and 4 O at 2.16 to 2.37 Å."}, "E": {"r2SCAN_energy_eV": 1.03, "is": "Ar 0.8 Å from a site of Be, with a displaced O atom 2.0 Å from it. Nearest to the guest are 1 Be at 1.79 Å and 1 O at 2.05 Å."}}, "hops": [{"hop": 1, "between": ["A", "E"], "largest_moves": "Be by 1.7 Å and Ar by 1.2 Å", "r2SCAN_energies_along_it_eV": [0.0, 0.04, 0.29, 0.49, 0.79, 1.26, 1.03], "is_the_highest": true}, {"hop": 2, "between": ["A", "E"], "largest_moves": "O by 1.9 Å and Ar by 1.5 Å", "r2SCAN_energies_along_it_eV": [0.0, 0.41, 0.44, 0.7, 0.78, 0.96, 1.25, 1.03]}], "a_sequence_of_hops_that_repeats": [1, 2], "at_the_highest_saddle": "Nearest to the guest are 1 Be at 1.81 Å and 2 O at 2.08 to 2.26 Å."}, "r2SCAN_as_relaxed_by_sites_in_the_supercell_eV": {"144": 1.2, "432": 1.26, "144, for the larger cell's form and saddle": 1.2}, "structures": {"about": "The cells are the host's r²SCAN ones. The atoms are those within 4.5 Å of the guest, in Å from it, as r²SCAN relaxed them. The saddle needn't lie beside the lowest form.", "space_group": "P6_3mc (186)", "conventional_cell_ang": [[2.69, 0.0, 0.0], [-1.345, 2.33, 0.0], [0.0, 0.0, 4.37]], "supercell_ang": [[0.0, 13.979, 0.0], [-12.106, 6.99, 0.0], [0.0, 0.0, 17.479]], "lowest_form": ["Ar 0.00 0.00 0.00", "Be -0.01 0.00 -1.83", "O 0.00 0.00 2.04", "O 1.50 -0.86 -1.54", "O 0.00 1.73 -1.54", "O -1.50 -0.86 -1.54", "Be 1.40 -0.81 1.75", "Be -1.41 -0.81 1.75", "Be 0.00 1.62 1.75", "Be 1.37 -2.32 -0.76", "Be 2.70 -0.02 -0.76", "Be -1.37 -2.32 -0.76", "Be 1.33 2.35 -0.76", "Be -1.33 2.35 -0.76", "Be -2.70 -0.02 -0.76", "O 1.34 -2.29 0.95", "O 2.65 -0.02 0.95", "O -1.35 -2.29 0.95", "O 1.31 2.31 0.95", "O -2.66 -0.02 0.95", "O -1.32 2.31 0.95", "O 0.00 -3.08 -1.28", "O 2.67 1.54 -1.28", "O -2.68 1.55 -1.28", "Be 0.00 -3.08 1.48", "Be 2.66 1.54 1.48", "Be -2.67 1.54 1.48", "O 0.00 0.00 -3.44", "Be 1.51 -0.87 -3.09", "Be 0.00 1.75 -3.09", "Be -1.52 -0.87 -3.09", "Be 0.00 0.00 3.62", "O 1.54 -0.89 3.34", "O -1.55 -0.89 3.34", "O 0.00 1.79 3.34", "Be 0.00 -3.12 -2.94", "Be 2.70 1.56 -2.94", "Be -2.71 1.56 -2.94", "O 2.70 -3.13 -1.26", "O 4.06 -0.78 -1.26", "O -2.71 -3.12 -1.26", "O 1.35 3.91 -1.26", "O -1.36 3.91 -1.26", "O -4.06 -0.77 -1.26", "Be 2.68 -3.10 1.47", "Be 4.03 -0.77 1.47", "Be -2.69 -3.10 1.47", "Be 1.34 3.88 1.47", "Be -4.04 -0.77 1.47", "Be -1.35 3.88 1.47", "O 0.00 -3.10 3.15", "O 2.68 1.55 3.15", "O -2.69 1.55 3.15", "O 1.35 -2.39 -3.53", "O 2.75 0.02 -3.53", "O -1.36 -2.39 -3.53", "O 1.39 2.37 -3.53", "O -1.40 2.37 -3.53", "O -2.75 0.02 -3.53"], "highest_saddle": ["Ar 0.00 0.00 0.00", "Be 0.00 1.81 0.08", "O 0.00 -1.87 -0.90", "O 0.00 0.86 2.10", "Be 1.37 -1.91 -0.03", "Be -1.37 -1.91 -0.03", "O 1.48 1.76 -0.52", "O -1.48 1.76 -0.52", "Be 0.00 -0.83 2.30", "Be 0.00 -1.11 -2.26", "O 0.00 0.66 -2.62", "O 1.33 -1.67 1.68", "O -1.33 -1.66 1.68", "Be 2.68 0.72 0.05", "Be -2.68 0.72 0.05", "O 2.63 -0.88 -0.51", "O -2.63 -0.88 -0.51", "Be 1.36 1.51 -2.17", "Be -1.36 1.51 -2.17", "Be 1.38 1.52 2.36", "Be -1.38 1.52 2.36", "O 2.66 0.71 1.70", "O -2.66 0.71 1.70", "O 1.42 -1.69 -2.78", "O -1.42 -1.69 -2.78", "Be 2.68 -0.88 -2.17", "Be -2.68 -0.88 -2.17", "Be 1.51 3.23 0.08", "Be -1.51 3.23 0.08", "Be 2.66 -0.87 2.22", "Be -2.66 -0.87 2.22", "O 1.36 3.08 1.72", "O -1.36 3.08 1.72", "O 1.49 -3.45 -0.46", "O -1.49 -3.45 -0.46", "O 0.00 3.80 -0.45", "O 2.69 0.70 -2.67", "O -2.69 0.70 -2.67", "O 0.00 -0.87 3.93", "Be 0.00 -4.05 0.03", "Be 1.35 -3.24 -2.12", "Be -1.35 -3.24 -2.12", "Be 1.35 -3.21 2.23", "Be -1.35 -3.21 2.23", "O 1.35 3.06 -2.69", "O -1.35 3.06 -2.69", "O 4.04 1.48 -0.48", "O -4.04 1.48 -0.48", "O 0.00 -3.99 1.70", "Be 4.01 -1.65 0.04", "Be -4.01 -1.65 0.04", "Be 0.00 0.68 -4.30", "Be 0.00 3.82 -2.16", "Be 0.00 3.84 2.27", "Be 0.00 0.72 4.42", "O 1.40 1.52 3.99", "O -1.40 1.52 3.99"]}, "warnings_in_any_run_including_those_set_aside": {"cutoff_below_recommended": "The cutoff of 420 eV is below the recommended 510 eV.", "neb_end_point": "The last end point is at least 0.063 eV higher than another geometry on the same side of the energy maximum, so the barrier from this end point is underestimated.", "lost_moment": "An atom or the cell lost its initial magnetic moment."}, "run_times": ["a first look at one charge, with several r²SCAN relaxations side by side, in our DFT code (145 atoms): 162 s on 16 vCPUs (AMD EPYC).", "a stretch of the search, which is many r²SCAN relaxations and elastic bands, in our DFT code, 2 runs (145 to 433 atoms): 4,309 to 4,896 s each on 16 vCPUs (AMD EPYC).", "r²SCAN single point, in our DFT code, 2 runs (145 atoms): 16 to 24 s each on 16 vCPUs (AMD EPYC).", "r²SCAN single point, at the higher cutoff and on the finer mesh, in our DFT code, 7 runs (433 atoms): 68 to 120 s each on 16 vCPUs (AMD EPYC).", "relaxations in r²SCAN and then in HSE06, in our DFT code, 2 runs (145 atoms): 80 to 89 s each on 16 vCPUs (AMD EPYC).", "elastic bands in r²SCAN and then in HSE06, with their ends' relaxations, in our DFT code, 5 runs (145 atoms): 313 to 458 s each on 16 vCPUs (AMD EPYC).", "HSE06 single point, in our DFT code (145 atoms): 72 s on 16 vCPUs (AMD EPYC).", "r²SCAN single points that test a closed shell against spin-polarised states, in our DFT code, 3 runs (145 to 433 atoms): 41 to 204 s each on 16 vCPUs (AMD EPYC)."]}